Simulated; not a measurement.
{"formula": "Mo3Se4", "space_group": "R-3", "property": "a calculation that gave no result", "of": {"calculation": "a core-hole calculation", "settings": {"element": "Mo", "functional": "hse06"}}, "method": {"name": "a core-hole calculation in HSE06, for the crystal as relaxed in r²SCAN", "program": "dft"}, "caution": "The crystal's structure or ground state is in some doubt; see the notes after the results.", "structure": {"cell": {"a": 9.731, "c": 11.362}, "sites": [["Mo", "18f", 0.0148, 0.164, 0.3993], ["Se", "6c", 0, 0, 0.2208], ["Se", "18f", 0.0118, 0.3751, 0.25]], "relaxed_in": "r²SCAN", "starting_structure": "a measured one from the Crystallography Open Database"}, "ground_state": {"method": "r²SCAN", "program": "dft", "energy_above_hull_meV_per_atom": 38, "magnetic_order": "none"}, "notes_on_the_results": {"notes": ["The DFT code gave no binding energy, since with the hole the supercell's moments or occupations changed by more than it allows for a hole.", "The remaining notes are on the crystal's structure and ground state.", "Its volume ends 5% larger than in the measured structure from which it began, which is beyond the usual error."]}, "run_times": {"this_calculation": ["HSE06 single point (14 atoms, 100 k-points): 48 s on 16 vCPUs (AMD EPYC).", "HSE06 ΔSCF core-level binding energy from a ground state and a spin-polarised core-hole run, with its final state rejected (28 atoms, 50 k-points): 2.9 h on 32 vCPUs (Intel Xeon).", "Together these used 94 vCPU-hours."]}}